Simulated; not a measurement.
{"formula": "RbTiTe2", "space_group": "C2/c", "property": "electric field gradients and quadrupole couplings", "method": {"name": "r²SCAN+rVV10", "program": "dft", "known_error": "In our tests on 74 crystals, none a known magnet or with a U, 83 quadrupole couplings lay typically 10% from the measured ones, but small ones can be far off, and in four salts with nearly degenerate d orbitals Fe's Mössbauer splittings were mostly 1.6 to 3 times too large."}, "notes": ["The gradients are for atoms at rest. Vzz is the tensor's principal value of largest size. A coupling is the size of eQVzz/h, for the isotope's tabulated quadrupole moment Q (Stone, IAEA, INDC(NDS)-0833, 2021).", "Spin–orbit coupling is left out, which can move the gradients at and beside Te. In our tests it moved some heavy elements' by next to nothing, and Bi's in Bi₂Se₃ by over half.", "The gradients are those of the magnetic state, whose order, uneven filling of the orbitals or slight distortion can give a site a gradient or an asymmetry that the structure's symmetry forbids. Where it makes a site's atoms differ, the largest is given. An NQR line leaves out the hyperfine field of that order, which would split it.", "The remaining notes are on the crystal's structure and ground state.", "Without a U, the gap in r²SCAN+rVV10 of a compound with moments on an open d shell can be several times too narrow.", "r²SCAN+rVV10 can choose the wrong magnetic order, or give one to a crystal that really has none."], "caution": "The crystal's structure or ground state is in some doubt; see the notes after the results.", "structure": {"cell": {"a": 8.01, "b": 13.048, "c": 6.389, "beta": 114.44}, "sites": [["Rb", "4e", 0, 0.1415, 0.25], ["Ti", "4e", 0, 0.5031, 0.25], ["Te", "8f", 0.2094, 0.3856, 0.1148]], "relaxed_in": "r²SCAN+rVV10", "starting_structure": "a calculated one from the Alexandria database"}, "values": {"sites": {"Rb": {"Vzz_1e21_V_per_m2": 0.85, "asymmetry": 0.42, "isotope": "87Rb", "quadrupole_coupling_size_MHz": 2.76, "highest_NQR_line_MHz": 1.42}, "Ti": {"Vzz_1e21_V_per_m2": -3.59, "asymmetry": 0.23, "Vzz_axis": "along c", "isotope": "49Ti", "quadrupole_coupling_size_MHz": 21.5, "highest_NQR_line_MHz": 4.57}, "Te": {"Vzz_1e21_V_per_m2": 5.73, "asymmetry": 0.59}}}, "ground_state": {"method": "r²SCAN+rVV10", "program": "dft", "energy_above_hull_meV_per_atom": 24, "magnetic_order": "antiferromagnetic", "kind_of_order_is_decided_in_this_method": false}, "notes_on_the_results": {"notes": ["The remaining notes are on the crystal's structure and ground state.", "The magnetic order is undecided, since the lowest states are too close to rank with confidence."]}, "run_times": {"this_property": ["r²SCAN+rVV10 single point with electric field gradients (16 atoms, 80 k-points, spin-polarised): 43 s on 16 vCPUs (Intel Xeon)."]}}